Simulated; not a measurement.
{"subject": "Diffusion of one Ru adatom on Cu(100) with Zn in a quarter of its top layer", "series": ["Adatoms on Cu(100) with Zn in a quarter of its top layer, in which the adatom changes", "Ru adatoms on Cu(100), with a solute in a quarter of its top layer, in which the solute changes"], "substrate": "The cell has Cu₇₆Zn₄ and one adatom, in 10.07 × 10.07 Å at 90°, and is 22.6 Å high. It was cut from the fcc crystal (a = 3.561 Å in r²SCAN+rVV10), with close-packed rows along x, and its lowest 32 atoms are held. The added element's arrangement is a chosen model, p(2×2), and wasn't compared with others, such as mixed, clustered or misfitted ones. The clean slab was relaxed in each semilocal method, also from one random shake, which found nothing lower by over 0.02 eV. No other reconstruction was tried, whatever the real face does.", "method": {"r²SCAN+rVV10": "Plane-wave PAW in the DFT code, with a cutoff of 450 eV (the middle of a smooth one), 3 × 3 k-points centred on Γ, Gaussian smearing of 0.15 eV extrapolated to zero, and a dipole correction. Spin is collinear, with a free moment. Each site and saddle is converged to 0.03 eV/Å on DFT's own forces, and each saddle's DFT curvature along its path is negative or nearly zero, unless a doubt says otherwise. Forces had an SCF tolerance of 1e-6 eV an atom, which is looser than the default. Each energy had the default, and the program's search for lower electronic states.", "PBEsol": "Converged in the same way at its own lattice constant (+0.1%), with a cutoff of 420 eV. Its points began at r²SCAN+rVV10's, and it had no search of its own for other sites or paths.", "RPBE": "Converged in the same way at its own lattice constant (+3.2%), with a cutoff of 420 eV. Its points began at r²SCAN+rVV10's, and it had no search of its own for other sites or paths.", "search": "The learned potential PET-MAD-S v1.6.0 and then PET-OMat-S v1.0.0, corrected to this case's 24 r²SCAN+rVV10 points, proposed the structures. From 9 unlike places it found 1 site and traced 2 paths between sites, and 4 exchanges with one surface atom, of which DFT followed the lowest if it came within about 0.6 eV of the hops. Every energy here is DFT's, but which sites a saddle joins, and the stability of each point in other directions, rest on that corrected potential.", "left_out": "The energies have no zero-point or thermal part, and no spin–orbit coupling. The cell is neutral, and the surface has no defects but those named."}, "known_errors": ["No measurement on a strained, capped, alloyed or partly covered metal was compared. Against 87 measured barriers on flat faces, mostly of metals, r²SCAN+rVV10's median error is 26% (0.08 eV), more often too high than too low, which misses our mark of 20%. Between cases that share an adatom or a substrate and differ by over 0.1 eV, it has the right order in 169 of 186 pairs, with a mean error of 47% of the mean difference. The measurements have errors too, and those of different laboratories sometimes differ severalfold. On the 67 that all three have, the median errors are 25% in r²SCAN+rVV10, 26% in PBEsol and 19% in RPBE.", "Against 26 measured adsorption energies of metal atoms, nearly all on metals, r²SCAN+rVV10's median error is 26% (0.53 eV; always guessing the measured median gives 15%), and it binds too strongly in 21. That misses our mark of 10%.", "A harder search from other starts, begun on another potential, was made for 24 random cases of this sort. It changed none of 31 barriers by over 0.03 eV, and 2 more had a value in only one of the searches. Rearranged structures are only met by chance, and it met one over 0.1 eV below the usual search's lowest in 1 of those cases. In one its lowest site was 1.6 eV (20%) higher.", "In 15 random cases on flat metals, two more layers with a finer k-mesh and more vacuum changed barriers by a mean of 0.01 eV (2% of their mean size) and at most 0.03 eV, and adsorption energies by a mean of 0.04 eV (1% or less of their mean size) and at most 0.14 eV. In 1 case the larger cell gave no barrier. In one more the two cells' lowest sites were unlike structures, 2.8 eV apart.", "In 11 random cases on flat metals, a wider cell changed barriers by a mean of 0.01 eV (3% of their mean size) and at most 0.07 eV, and adsorption energies by a mean of 0.04 eV (1% of their mean size) and at most 0.11 eV. In one more the two cells' lowest sites were unlike structures, 1.1 eV apart."], "meanings": "An adsorption energy is from the clean slab and the free atom, and is negative where the atom binds. A barrier for hopping is the highest saddle on the lowest route that was found from the adatom's lowest site to a copy of it, less that site's energy. A structure counts as rearranged, and not as a site, if an atom of the slab has left its place, or if the adatom lies over 2 Å below where it would touch the slab from above (by covalent radii). In an exchange the adatom takes a surface atom's place, and that atom becomes the adatom. Its barrier also counts from the lowest site.", "energies_eV": {"barrier for hopping, in the easiest direction": {"r²SCAN+rVV10": 0.879, "PBEsol": 1.013, "RPBE": 0.867}, "barrier for exchange with a surface atom": {"r²SCAN+rVV10": 0.748, "PBEsol": 0.598, "RPBE": 0.564}, "adsorption energy": {"r²SCAN+rVV10": -3.9, "PBEsol": -4.555, "RPBE": -3.257}}, "agreement_between_methods": ["The barrier for hopping spans 0.146 eV among these 3 methods, or 16% of their mean size.", "The adsorption energy spans 1.298 eV among these 3 methods, or 33% of their mean size.", "Of the easiest hop and exchange, exchange is lower in r²SCAN+rVV10, PBEsol and RPBE.", "They agree on the sign of each energy that more than one of them gives."], "rates_per_second": {"about": "At 25, 100, 250 and 400 °C, for crossing one copy of that saddle from the site that its barrier counts from, by transition-state theory with no tunnelling or recrossing. Every method takes r²SCAN+rVV10's prefactors, which treat the adatom alone, on a held slab, as a quantum harmonic oscillator. The prefactors haven't been checked against measurements, and an error of 0.1 eV in a barrier changes a rate 49-fold at 25 °C and 5.6-fold at 400 °C.", "hopping, in the easiest direction": {"prefactor": "4.0e12, 3.9e12, 3.9e12, 3.9e12 (from vibrations of 3.4, 3.7 and 4.7 THz at the site, and 3.3 and 4.8 THz across the saddle)", "r²SCAN+rVV10": "5.5e-3, 5.3e0, 1.3e4, 1.0e6", "PBEsol": "3.0e-5, 8.2e-2, 6.8e2, 1.0e5", "RPBE": "8.8e-3, 7.7e0, 1.7e4, 1.3e6", "fastest_over_slowest": "2.9e2, 94, 25, 12"}, "exchange with a surface atom": {"prefactor": "4.0e12, 3.9e12, 3.9e12, 3.9e12 (assumed to be that for hopping in the easiest direction, so these rates may be tenfold off or more)", "r²SCAN+rVV10": "9.0e-1, 3.1e2, 2.4e5, 9.8e6", "PBEsol": "3.1e2, 3.3e4, 6.8e6, 1.3e8", "RPBE": "1.2e3, 9.5e4, 1.4e7, 2.3e8", "fastest_over_slowest": "1.3e3, 3.1e2, 59, 24"}}, "routes_in_r²SCAN+rVV10": {"barrier for hopping, in the easiest direction": "Routes of this height span the whole plane. On the corrected potential one of them has 2 moves, of 2.6 and 2.4 Å, and advances by (0.0, 5.0) Å.", "barrier for exchange with a surface atom": "On the corrected potential the Zn atom that is pushed out ends 3.7 Å from where the adatom was."}, "sites_and_saddles_in_r²SCAN+rVV10": {"lowest site": {"place": "a fourfold hollow", "nearest_neighbours_A": "1 Cu at 2.44, 2 Cu at 2.46, 1 Zn at 2.48", "height_over_the_clean_slab's_outermost_atom_A": 1.6, "most_displaced_atom_of_the_slab": "Zn, by 0.10 Å", "adatom's_Bader_charge_e": -0.09, "adatom's_Hirshfeld_moment_muB": 2.11, "cell's_moment_muB": 2.08, "change_in_the_work_function_eV": -0.25, "atoms_around_the_adatom_A": "Ru 0.00 0.00 0.00; Cu 1.25 -1.26 -1.67; Cu 1.24 1.35 -1.64; Cu -1.35 -1.24 -1.64; Zn -1.38 1.37 -1.54; Cu -0.06 0.06 -3.42"}, "saddle of the hop": {"energy_over_the_lowest_site_eV": 0.879, "place": "0.2 Å from a bridge", "nearest_neighbours_A": "1 Cu at 2.34, 1 Zn at 2.43", "height_over_the_clean_slab's_outermost_atom_A": 1.79, "most_displaced_atom_of_the_slab": "Cu, by 0.17 Å", "adatom's_Bader_charge_e": 0.01, "adatom's_Hirshfeld_moment_muB": 2.61, "cell's_moment_muB": 2.79, "change_in_the_work_function_eV": -0.32, "adatom's_rough_share_of_the_motion_along_the_path": 0.91, "atoms_around_the_adatom_A": "Ru 0.00 0.00 0.00; Cu 1.18 0.00 -2.02; Zn -1.59 0.00 -1.84; Cu 1.06 2.46 -1.80; Cu 1.06 -2.46 -1.80; Cu -1.43 -2.49 -1.81; Cu -1.43 2.49 -1.81; Cu -0.20 1.27 -3.64; Cu -0.20 -1.27 -3.64; Zn 3.58 0.00 -1.79"}, "saddle of the exchange": {"energy_over_the_lowest_site_eV": 0.748, "nearest_neighbours_A": "2 Cu at 2.38, 1 Zn at 2.44, 1 Cu at 2.59", "height_over_the_clean_slab's_outermost_atom_A": 1.17, "most_displaced_atom_of_the_slab": "Zn, by 1.53 Å, with its neighbours 2 Cu at 2.32, 1 Ru at 2.44, 1 Cu at 2.51 Å", "adatom's_Bader_charge_e": -0.08, "adatom's_Hirshfeld_moment_muB": 2.11, "cell's_moment_muB": 2.23, "change_in_the_work_function_eV": -0.1, "adatom's_rough_share_of_the_motion_along_the_path": 0.44, "atoms_around_the_adatom_A": "Ru 0.00 0.00 0.00; Cu -1.74 1.00 -1.28; Cu 1.00 -1.74 -1.28; Zn 1.72 1.72 -0.20; Cu -1.61 -1.61 -1.22; Cu -0.31 -0.31 -2.88; Cu -0.39 2.16 -2.98; Cu 2.17 -0.39 -2.98; Cu 0.76 3.53 -1.28; Cu 3.53 0.76 -1.28; Cu -1.70 3.45 -1.27; Cu 3.45 -1.70 -1.27; Cu -0.37 -2.86 -3.01; Cu -2.86 -0.37 -3.01; Cu 2.09 2.09 -2.94"}, "end of the exchange": {"nearest_neighbours_A": "1 Zn at 2.46, 2 Cu at 2.53, 3 Cu at 2.56, 1 Cu at 2.57, 2 Cu at 2.58", "height_over_the_clean_slab's_outermost_atom_A": 0.0, "most_displaced_atom_of_the_slab": "Zn, by 2.45 Å, with its neighbours 1 Cu at 2.46, 1 Ru at 2.46, 2 Cu at 2.48 Å", "place": "in the place of the atom that it pushed out", "adatom's_Bader_charge_e": -0.24, "adatom's_Hirshfeld_moment_muB": 0.95, "cell's_moment_muB": 1.05, "change_in_the_work_function_eV": -0.07, "atoms_around_the_adatom_A": "Ru 0.00 0.00 0.00; Zn 1.30 1.30 1.63; Cu 0.01 -2.53 -0.08; Cu -2.53 0.01 -0.08; Cu -1.25 -1.25 -1.84; Cu -1.24 1.28 -1.84; Cu 1.28 -1.24 -1.84; Cu 1.28 1.28 -1.83; Cu 0.00 2.58 -0.04; Cu 2.58 0.00 -0.04; Cu -2.50 -2.50 -0.09; Cu 2.52 -2.50 -0.08; Cu -2.50 2.52 -0.08; Cu 2.56 2.56 -0.06; Cu 0.01 0.01 -3.62"}}, "clean_surface": {"work_function_eV": {"r²SCAN+rVV10": 4.55, "PBEsol": 4.55, "RPBE": 4.21}, "top_layer's_d_band_centre_from_the_Fermi_level_eV": {"r²SCAN+rVV10": {"Cu": -2.63, "Zn": -7.28}}}, "free_atom": {"moment_muB": {"r²SCAN+rVV10": 4.0, "PBEsol": 4.0, "RPBE": 4.0}}, "run_times": ["r²SCAN+rVV10 relaxation of a bulk metal in the DFT code (1 atoms): 8 s on 8 vCPUs (AMD EPYC).", "r²SCAN+rVV10 relaxation of a clean slab (80 atoms): 472 s on 16 vCPUs (AMD EPYC).", "search for sites and paths on the learned potential PET-MAD-S v1.6.0 (81 atoms): 495 s on 8 vCPUs (Intel Xeon).", "r²SCAN+rVV10 single points that steer the search in the DFT code, 8 runs (81 atoms): 112 to 558 s each on 16 vCPUs (AMD EPYC, AMD EPYC 9755, Intel Xeon).", "search for sites and paths on the learned potential PET-OMat-S v1.0.0, corrected to the DFT points so far, 2 runs (81 atoms): 185 to 256 s each on 8 vCPUs (AMD EPYC, Intel Xeon).", "r²SCAN+rVV10 points that settle a minimum, and its search for lower states, in the DFT code, 2 runs (81 atoms): 539 to 596 s each on 16 vCPUs (Intel Xeon).", "r²SCAN+rVV10 points that settle a saddle, and its search for lower states, in the DFT code, 2 runs (81 atoms): 724 to 1,251 s each on 16 vCPUs (AMD EPYC, Intel Xeon).", "r²SCAN+rVV10 single point of a clean slab, with the search for lower states, in the DFT code (80 atoms): 760 s on 16 vCPUs (AMD EPYC).", "r²SCAN+rVV10 states of a free atom in the DFT code (1 atoms): 40 s on 8 vCPUs (AMD EPYC).", "r²SCAN+rVV10 single points for the adatom's vibrations in the DFT code, 2 runs (81 atoms): 931 to 1,556 s each on 16 vCPUs (AMD EPYC 9755, Intel Xeon).", "PBEsol relaxation of a bulk metal in the DFT code (1 atoms): 7 s on 8 vCPUs (AMD EPYC).", "PBEsol relaxation of a clean slab, 2 runs (80 atoms): 28 to 377 s each on 16 vCPUs (AMD EPYC).", "PBEsol single point of a clean slab, with the search for lower states, in the DFT code (80 atoms): 238 s on 16 vCPUs (AMD EPYC).", "PBEsol states of a free atom in the DFT code (1 atoms): 14 s on 8 vCPUs (AMD EPYC).", "PBEsol points that settle a minimum, and its search for lower states, in the DFT code (81 atoms): 618 s on 16 vCPUs (AMD EPYC 9755).", "PBEsol points that settle a saddle, and its search for lower states, in the DFT code, 2 runs (81 atoms): 472 to 505 s each on 16 vCPUs (AMD EPYC, Intel Xeon).", "RPBE relaxation of a bulk metal in the DFT code (1 atoms): 6 s on 8 vCPUs (AMD EPYC).", "RPBE relaxation of a clean slab, 2 runs (80 atoms): 40 to 472 s each on 16 vCPUs (AMD EPYC).", "RPBE single point of a clean slab, with the search for lower states, in the DFT code (80 atoms): 415 s on 16 vCPUs (AMD EPYC).", "RPBE states of a free atom in the DFT code (1 atoms): 16 s on 8 vCPUs (AMD EPYC).", "RPBE points that settle a minimum, and its search for lower states, in the DFT code (81 atoms): 980 s on 16 vCPUs (Intel Xeon).", "RPBE points that settle a saddle, and its search for lower states, in the DFT code, 2 runs (81 atoms): 354 to 583 s each on 16 vCPUs (AMD EPYC)."]}